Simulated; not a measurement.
{"formula": "Ba3Cr2WO9", "space_group": "P6_3/mmc", "property": "band gap", "method": {"name": "HSE06, without phonons or spin–orbit coupling, but for the values that name the coupling", "program": "dft", "known_error": "In our tests on 44 magnetic insulators of 3d metals, HSE06 missed the measured gap, mostly an edge of absorption, by 0.7 eV on average, and was usually too wide."}, "notes": ["Whether the gap is direct is judged in the zone of the magnetic cell, which is twice as large as the crystal's primitive cell and folds its bands.", "Excitations within a partly filled d shell can absorb light far below this gap.", "That is with the moments along c, and is only an estimate, since a magnet's band edges may be other states in the two methods.", "The remaining notes are on the crystal's structure and ground state.", "r²SCAN+U can choose the wrong magnetic order, or give one to a crystal that really has none."], "values": {"band_gap_eV": 3.28, "gap_type": "indirect", "least_direct_gap_eV": 3.37, "band_gap_with_spin_orbit_eV": 3.21, "sizes_of_the_largest_moments_within_atomic_spheres_μB": {"Cr": 2.38}}, "structure": {"cell": {"a": 5.711, "c": 14.037}, "sites": [["Ba", "2b", 0, 0, 0.25], ["Ba", "4f", "1/3", "2/3", 0.1019], ["Cr", "4f", "1/3", "2/3", 0.66], ["W", "2a", 0, 0, 0], ["O", "6h", 0.5162, 0.0324, 0.25], ["O", "12k", 0.1603, 0.3206, 0.5782]], "relaxed_in": "r²SCAN+U (U = 1 eV on Cr and 3 eV on W)", "starting_structure": "a calculated one from the Materials Project"}, "ground_state": {"method": "r²SCAN+U", "program": "dft", "energy_above_hull_meV_per_atom": 0, "band_gap_eV": 2.27, "band_gap_with_spin_orbit_eV": 2.2, "magnetic_order": "antiferromagnetic"}, "notes_on_the_results": {"notes": ["The gap with spin–orbit coupling is HSE06's, less the 0.07 eV that the coupling takes from the gap in r²SCAN+U on this structure."]}, "run_times": {"this_property": ["HSE06 single point with band energies (60 atoms, 8 k-points, bands at 6 k-points, spin-polarised): 1.7 min on 32 vCPUs (AMD EPYC)."]}}